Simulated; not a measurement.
{"formula": "Y3Ru2Ge2", "space_group": "Pbcm", "property": "orbital make-up of the electronic states", "method": {"name": "r²SCAN, with Löwdin's projections of the states", "program": "our DFT code", "known_error": "In our tests on 61 crystals, our DFT code and VASP agreed within 0.05 eV on a centre and 1 point on a share nine times in ten, but another choice of orbitals often changes a share by 10 to 60% of itself, and typically moves a centre by 0.1 eV, or by 0.3 for an early metal's d and 0.7 for a metal's p."}, "notes": ["Our DFT code projects the states on free atoms' orbitals, made orthogonal by Löwdin's method, and our own script averages over energy, so counts and shares are approximate.", "A shell's centre is the mean energy of the middle 80% of its filled states, over all its element's atoms, and its marks are the means around their 10% and 90% points. Its count includes its share of the bonds, so a formally empty shell has one too.", "Energies are from the Fermi level, and states are counted down to −12 eV, or −17 for Y 4d, Ge 4s and Ge 4p. A shell may have gaps between its marks, so its centre is a mean and needn't be a level. Weight in a distant band can pull a mark far out, and the centre too.", "Densities of states are of both spins, and are converged to about 5%, except beside narrow peaks and in dips. Those at the Fermi level are averaged over about 0.1 eV, so beside a steep edge they take in its tail.", "The rest of the states lies in shells that aren't named, such as most elements' outer s, or in no orbital, as between the atoms. Most metals' empty p shells aren't projected on, so their neighbours' counts and shares take in part of that weight.", "The d shell of Y is wide enough to take in part of the neighbours' states, so its weight in the filled states and at the Fermi level can be too high."], "structure": {"cell": {"a": 5.545, "b": 7.695, "c": 13.554}, "sites": [["Y", "4d", 0.1266, 0.2329, 0.25], ["Y", "8e", 0.3495, 0.5971, 0.0994], ["Ru", "8e", 0.1474, 0.5321, 0.5906], ["Ge", "4c", 0.1231, 0.25, 0], ["Ge", "4d", 0.37, 0.8863, 0.25]], "relaxed_in": "r²SCAN", "starting_structure": "a calculated one from the Alexandria database"}, "values": {"filled_shells": {"Y 4d": {"electrons_per_atom": 1.9, "centre_eV": -2.24, "lower_mark_eV": -6.0, "upper_mark_eV": -0.5}, "Ru 4d": {"electrons_per_atom": 7.6, "centre_eV": -2.04, "lower_mark_eV": -3.8, "upper_mark_eV": -0.8}, "Ge 4s": {"electrons_per_atom": 1.3, "centre_eV": -8.94, "lower_mark_eV": -9.6, "upper_mark_eV": -6.4}, "Ge 4p": {"electrons_per_atom": 3.0, "centre_eV": -2.85, "lower_mark_eV": -4.4, "upper_mark_eV": -0.7}}, "states_at_the_fermi_level_per_eV_per_atom": 0.4, "mean_states_per_eV_per_atom_in_ranges_from_the_fermi_level": {"−1.5 to 0 eV": 0.8, "−0.3 to 0 eV": 0.47, "0 to 0.3 eV": 0.43, "0 to 1.5 eV": 0.68}, "shares_at_the_fermi_level_percent": {"Y 4d": 41, "Ru 4d": 30, "Ge 4p": 17, "Ge 4s": 1, "the rest": 12}, "states_at_the_fermi_level_per_eV_per_atom_of_its_element": {"Y 4d": 0.38, "Ru 4d": 0.41, "Ge 4s": 0.015, "Ge 4p": 0.23}}, "ground_state": {"method": "r²SCAN", "program": "our DFT code", "energy_above_hull_meV_per_atom": 12, "magnetic_order": "none"}, "notes_on_the_results": {"notes": ["Within 1.5 eV of the Fermi level the density of states, per eV and atom and averaged over about 0.1 eV, is highest (1.11) at the lower end of that range. Within 1.5 eV of the Fermi level it is lowest (0.40) at −0.05 eV."]}, "run_times": {"this_property": ["Our DFT code, r²SCAN single point with density of states (28 atoms, 105 k-points, 540-point k-mesh for the density of states): 3.0 min on 16 vCPUs (Intel Xeon)."]}}